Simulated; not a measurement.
{"formula": "Cs2Sn(NH2)6", "space_group": "P-3", "property": "point defect", "of": {"defect": "Al on Sn's site"}, "method": {"name": "r²SCAN+rVV10 supercell at one k-point, searched from several starting structures in PBEsol, corrected for its size, and set against HSE06's band edges", "program": "VASP 6.6.1, with our DFT code for the band edges and the permittivity, and pydefect 0.10.1 for the correction", "known_error": "Twenty-four acceptors' levels were 0.26 eV from measured ones on average, and mostly too deep, and localised holes were up to 0.8 eV too deep; formation energies were 0.5 eV off for Schottky and Frenkel pairs, nearly all in halides, and a like calculation of neutral oxygen vacancies was 0.8 eV off."}, "notes": ["Charges from +1 to −1 were calculated, in a supercell of 126 atoms whose images lie 11.9 Å apart. There, at one mean-value k-point, away from Γ, VASP relaxed ten defect structures with PBEsol, and then, with r²SCAN+rVV10, the best at each charge that the defect held. A relaxation stops, often at its first step in the second functional, once it is predicted to gain under 4 meV more in the first or 8 meV in the second, and that gain is counted. One that runs out of steps may have up to 50 meV left. The size correction (after Kumagai and Oba) uses a static permittivity of 5.7 to 6.5 by axis.", "This Al has no valence electron left to give once the defect's charge is −1, so at +1 the further holes are on the host's atoms. Only the nearest neighbours are listed, so longer bonds may be left out. HSE06 often makes so wide a gap too narrow, by a few tenths of an eV or, in the widest, by over 2 eV, so levels may lie further from one edge or both than is given, and one just inside the true gap may be missed. The edges' error also passes into the formation energies of charged states, and of those with a shallow or localised carrier.", "The remaining notes are on the crystal's structure and ground state.", "The gap in r²SCAN+rVV10 is typically 20 to 30% too narrow, by our tests."], "caution": "Some of these results are doubtful; see the notes after them.", "structure": {"cell": {"a": 6.869, "c": 5.554}, "sites": [["Cs", "2d", "1/3", "2/3", 0.2402], ["Sn", "1a", 0, 0, 0], ["N", "6g", 0.1071, 0.3028, 0.7824], ["H", "6g", 0.0682, 0.2584, 0.6064], ["H", "6g", 0.1269, 0.7226, 0.7853]], "relaxed_in": "r²SCAN+rVV10", "starting_structure": "a calculated one from the Materials Project"}, "values": {"host_band_gap_eV": 4.25, "stable_charges": [1, 0, -1], "transition_levels": [{"charges": "+1/0", "above_valence_band_eV": null, "below_conduction_band_eV": null}, {"charges": "0/-1", "above_valence_band_eV": 2.39, "below_conduction_band_eV": 1.86, "kind": "hole localised at the defect"}], "formation_energy_with_fermi_level_at_valence_band_top_eV": {"+1": 0.18, "0": 1.84, "-1": 4.23}, "formation_energy_with_fermi_level_in_mid_gap_eV": 1.84, "growth_for_these_energies": {"chemical_potentials_from_elements_at_0_K_eV": {"Al": -3.25, "Sn": -0.09}, "in_equilibrium_with": ["solid Cs₄Sn₂₃ from the Materials Project", "solid NH₃ from the Materials Project", "solid Cs(NH₃)NH₂ from the Materials Project", "solid CsAl(NH₂)₄ from the Materials Project"]}, "unpaired_electrons": {"+1": 0, "0": 1, "-1": 0}, "capture_of_a_carrier": {"charge_before": 0, "captures": "electron", "zero_phonon_line_eV": 1.86, "relaxation_energy_eV": 1.09, "mean_phonon_energy_meV": 62, "huang_rhys_factor": null, "classical_barrier_to_nonradiative_capture_eV": 0.14, "emission_peak_if_radiative_eV": 0.77, "emission_width_at_300_K_eV": 0.67}}, "ground_state": {"method": "r²SCAN+rVV10", "program": "our DFT code", "energy_above_hull_meV_per_atom": 0, "magnetic_order": "none"}, "notes_on_the_results": {"notes": ["Aligned by the mean electrostatic potential, HSE06's valence-band top lies 0.59 eV below r²SCAN+rVV10's, and its conduction-band bottom 0.28 eV above r²SCAN+rVV10's, whose gap is 3.38 eV with the supercell's settings. These values leave out spin–orbit coupling, which narrows the ground state's gap by 0.03 eV. Unless it is said below, a deep level stays put while those edges move, so its depth changes by that edge's shift.", "The level (+1/0) isn't settled, since if the localised hole comes out too deep, it comes out too near the valence band. The crossing (+1/−1) doesn't depend on that, and lies 2.02 eV above the valence-band top. At the level (0/−1) the hole is localised on a single N (one with 1 Al, 4 Cs and 2 H neighbours). Its energy is taken from the orbital that it empties, in the distorted cell with that orbital filled, since r²SCAN would spread it out, and moves with the valence-band top from r²SCAN to HSE06.", "At a charge of −1, it has 6 N at 2.07 Å, where Sn had 6 N at 2.19 Å. At a charge of +1, it has 5 N at 1.86 to 2.17 Å, where Sn had 6 N at 2.19 Å (of which 1 N is now 2.92 Å away), and lies 0.6 Å off the site, and 4 H atoms have moved 0.9 to 1.1 Å off their sites, and two N have formed a bond of 1.44 Å. At a charge of 0 the defect has the localised hole. 83% of its orbital is on one N. The N's 2 bonds to H, of 1.02 Å, lengthen by 0.01 Å, its bond to Al, of 2.06 Å, lengthens by 1.17 Å, and its 4 bonds to Cs, of 3.09 to 3.75 Å, change by between −0.48 and +0.15 Å. The N moves 0.76 Å relative to those neighbours.", "By these energies the crystal can't form from H₂ and N₂ at 1000 K and 1 bar (−0.71 eV for H and −1.03 eV for N), so the growth that needs the least of those gases is taken, whether or not it is the best.", "At a charge of 0 the defect can capture an electron from the conduction-band bottom, which frees 1.86 eV. The atoms then move, by 6.6 amu^½ Å in mass-weighted distance, and give 1.09 eV to phonons, so the emission peaks at 0.77 eV. Of that relaxation, 0.27 eV is the correction for the cell's size, mostly for the ions' polarisation beyond it. The motion and its forces are only those within the cell. By the forces that set off that motion, the phonons' mean energy is 62 meV, and so the Huang–Rhys factor is 17. That makes the band 0.61 eV wide at half its height in the cold, and 0.67 eV at 300 K. The two states' parabolas cross 0.14 eV up, which is the classical barrier to capture without light. Any error in HSE06's gap passes into these energies. Stiff modes rule the phonons' mean energy, and far softer ones the atoms' motion, so that Huang–Rhys factor can't be trusted. In our tests in GaN, this method's emission peaks were 0.15 to 0.9 eV too low.", "By this method a hole also traps itself in the perfect crystal, by 0.60 eV, so no more than the rest of its depth binds it to the defect.", "These numbers aren't settled, and are only for information. Counted from the valence-band top, the runs put the level (+1/0) at 1.66 eV.", "With the Fermi level less than 0.01 eV below the conduction-band bottom its energy is below zero, so it would form until it had pushed the Fermi level back."]}, "run_times": {"this_property": ["Our DFT code, r²SCAN single point (21 atoms, 4×4×4 k-mesh): 10 s on 4 vCPUs (AMD EPYC).", "Our DFT code, r²SCAN single point (21 atoms, 180 k-points): 7 s on 16 vCPUs (AMD EPYC).", "Our DFT code, r²SCAN single point with band energies (21 atoms, 4×4×4 k-mesh, bands at 62 k-points): 8 s on 16 vCPUs (AMD EPYC).", "Our DFT code, r²SCAN single point with band energies (21 atoms, 4×4×4 k-mesh, bands at 3 k-points): 8 s on 4 vCPUs (AMD EPYC).", "Our DFT code, HSE06 single point (21 atoms, 36 k-points): 24 s on 16 vCPUs (AMD EPYC).", "Our DFT code, r²SCAN single point with band energies (21 atoms, 96 k-points, bands at 4 k-points): 12 s on 4 vCPUs (Intel Xeon).", "Our DFT code, r²SCAN DFPT Γ-point phonons, permittivity and Born charges with their ground state (21 atoms, 4×4×4 k-mesh, further k-points of its own for the field's response): 22 s on 16 vCPUs (AMD EPYC).", "pydefect, finite-size charge corrections, 15 runs: 2 to 4 s each on 4 vCPUs, summing to 38 s.", "Its runs, timed or not, include those on the perfect crystal, and any on an element, but not those behind its hull of competing phases."]}}